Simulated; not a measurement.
{"formula": "CsNp3O9", "space_group": "P-1", "property": "Bader charges", "method": {"name": "r²SCAN+U (U = 1 eV on Np), with Bader's analysis of the density", "program": "our DFT code", "known_error": "In our tests on over 100 crystals, our DFT code's and VASP's mean charges of an element differed by 0.01 e in the median, and by about 0.3 e at most, in perchlorates, where our DFT code's match a calculation with all the electrons."}, "notes": ["Sites are numbered by element in the order of the structure's list, and are given only where an element's atoms differ by 0.05 e or more.", "A Bader charge is not an oxidation state: in a salt it's usually smaller, and in an alloy it also counts how the atoms share the space.", "Our own script averages the atoms' charges, and gives any maximum of the density on a bond between two like atoms of a non-metal or metalloid to those atoms.", "The values leave out spin–orbit coupling.", "The remaining notes are on the crystal's structure and ground state.", "The ground state's moments on neptunium are the spins alone, without the orbital moments that spin–orbit coupling brings. The real moments on neptunium, and their order, may be quite different, or they may vanish.", "With spin–orbit coupling a gap in r²SCAN+U is usually too narrow, so it needn't be nearer the real one than the gap without.", "r²SCAN+U can choose the wrong magnetic order, or give one to a crystal that really has none.", "With a U, an order of the f orbitals can distort a crystal far more than it really does."], "structure": {"cell": {"a": 4.149, "b": 7.966, "c": 8.017, "alpha": 60.83, "beta": 89.82, "gamma": 89.67}, "sites": [["Cs", "1a", 0, 0, 0], ["Np", "1e", 0.5, 0.5, 0], ["Np", "1f", 0.5, 0, 0.5], ["Np", "1h", 0.5, 0.5, 0.5], ["O", "1b", 0, 0, 0.5], ["O", "1c", 0, 0.5, 0], ["O", "1g", 0, 0.5, 0.5], ["O", "2i", 0.4945, 0.211, 0.5905], ["O", "2i", 0.4986, 0.5956, 0.1772], ["O", "2i", 0.4998, 0.196, 0.2275]], "relaxed_in": "r²SCAN+U (U = 1 eV on Np)", "starting_structure": "a calculated one from the Alexandria database"}, "values": {"mean_charges_e": {"Cs": 0.92, "Np": 2.86, "O": -1.06}, "charges_of_unlike_sites_e": {"Np1": 2.9, "Np2": 2.9, "Np3": 2.78, "O1": -1.03, "O2": -1.04, "O3": -1.09, "O4": -1.08, "O5": -1.04, "O6": -1.04}, "mean_basin_volumes_Å3": {"Cs": 38.4, "Np": 14.7, "O": 16.5}}, "ground_state": {"method": "r²SCAN+U", "program": "our DFT code", "energy_above_hull_meV_per_atom": 0, "magnetic_order": "antiferromagnetic"}, "notes_on_the_results": {"notes": ["The remaining notes are on the crystal's structure and ground state.", "The crystal's structure is within 0.1 Å of space group P2/m.", "The crystal's relaxation began in space group P6/mmm with 13 atoms in the primitive cell, and didn't keep that symmetry."]}, "run_times": {"this_property": ["Our DFT code, r²SCAN+U single point with Bader charges (26 atoms, 100 k-points, spin-polarised): 3.2 min on 16 vCPUs (Intel Xeon)."]}}